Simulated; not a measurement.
{"material": "amorphous SiO₂/largely crystalline HfO₂ with an oxide layer of 50% Lu and 50% Sc", "family": "dipole layers between amorphous silica and largely crystalline hafnia", "design": {"dopant": "Sc", "codopant": "Lu", "share": 50}, "added_cations_1e14_per_cm2": {"Lu": 3.63, "Sc": 3.63}, "method": "Learned potentials made this structure. NEP89 quenched the two films, and PET-MAD relaxed them, and then, with every mass set to 25 u, melted the middle of the stack at 5000 K, held it at 3200 K for 4.5 ps, cooled it to 1400 K in 9 ps and then to 100 K, and relaxed it. r²SCAN at 500 eV (PAW, Γ point, dipole correction) then relaxed it for up to 12 steps, towards 0.12 eV/Å. Atoms tagged 0 stayed where the potentials put them, and those tagged 2 moved as one body. The undoped stacks' and crystalline oxides' values were calculated beforehand in the DFT code, with the same PAW files. A threshold shift is the vacuum step of a blank, which is the same stack with a layer of HfO₂, less this stack's.", "check_against_measurements": "This method missed its check: for six elements, differences between mean shifts were 0.32 V off, where 0.25 was allowed and predicting no change gives 0.44. That supports a large change's direction, and not its size. The other quantities are unchecked. No measured shift was compared for Lu. Measured with Sc alone, in other stacks: −0.05 V for a whole film of its oxide, with fixed charge taken out (Adachi et al., ECS Transactions 11(4), 157, 2007).", "limits": "There is no silicon channel, gate metal or fixed charge, and the layer was put at the interface by hand. The potentials have no explicit long-range electrostatics. PET-MAD's energies favour large dipoles more than r²SCAN's do, so it probably exaggerates differences between layers. The slab's free faces can set its gap. The melt's height is fixed by an assumed volume for each oxide, which the added thickness mostly repeats.", "note": "This is one small glass. Its step scatters from glass to glass by 0.6 to 1.2 V, depending on the layer, so only the mean of many is a prediction. A state's shares are as the DFT code divides it among the atoms, and another division would give other shares.", "zero_of_the_shifts": "The blank only adds HfO₂ to HfO₂, which should shift nothing, yet its vacuum step lies 0.26 ± 0.05 V from that of the stack with no layer, for an unknown cause. So the zero of these shifts is unsure by about that much, and those from the blank were mostly more negative than the measured ones. This layer's mean shift is negative from the blank and positive from the stack with no layer, so the calculation doesn't show which way it moves a threshold.", "threshold_shift_of_all_cells_V": {"mean": -0.151, "standard_error": 0.079, "cells": 128, "mean_from_the_stack_with_no_layer": 0.113}, "r2SCAN": {"vacuum_step_hafnia_less_silica_eV": -1.751, "slab_gap_eV": 4.231, "highest_filled_state_shares": {"O": 0.93, "Si": 0.02, "Hf": 0.01, "Sc": 0.01, "Lu": 0.02}, "lowest_empty_state_shares": {"O": 0.42, "Si": 0.01, "Hf": 0.54, "Sc": 0.03, "Lu": 0.01}, "threshold_shift_V": -0.172, "largest_force_left_eV_per_angstrom": 0.118, "dopants": {"Lu": {"effective_coordination_number": 5.15, "oxygen_bond_angstrom": 2.219, "share_of_its_oxygens_on_Si": 0.56, "share_of_its_oxygens_on_Hf": 0.5}, "Sc": {"effective_coordination_number": 4.4, "oxygen_bond_angstrom": 2.041, "share_of_its_oxygens_on_Si": 0.47, "share_of_its_oxygens_on_Hf": 0.47}}, "Si_O_Si_bridges": 41, "oxygens_on_one_Si": 14, "O_O_bonds": 0}, "structure_from_the_learned_potentials": {"cell_angstrom": [10.5, 10.5, 29.0], "elements": "O O O O O Si O Si O O O O Si O Si O Si O Si O O O O Si O Si Si Si O Si O O O Si O Si Si O Si Si O O Si O O Si O Si O O O O O O O Si Si O O O O Si O O O O O O Si O O Si O O O O Hf O Hf Hf Hf Hf O O O O O O O Hf O O O O O O Hf O Hf Hf O O O O O O Hf O O O O Hf O Hf O O O Hf O Hf O O O O Hf O O O O O Hf Hf Hf O O Hf Hf O O Hf O Hf Hf Hf Sc Lu O O Lu O O O O O Lu O O O Lu O Sc Sc O Sc", "tags": "11101000101010011001111111101001000111111101001000110011101000000100001011211122222121222121112122121111212211212121222222112212221211111211211211111111111111111111", "positions_angstrom": [[4.025, 1.997, 10.001], [2.645, 7.701, 10.065], [6.718, 8.471, 11.817], [7.817, 4.798, 8.155], [2.841, 3.056, 11.909], [1.522, 1.25, 6.404], [5.402, 3.393, 7.898], [4.64, 0.647, 6.535], [0.737, 0.259, 15.134], [2.52, 8.545, 5.584], [3.985, 4.512, 9.955], [1.077, 5.396, 6.885], [4.39, 0.525, 9.575], [9.558, 6.74, 8.116], [8.636, 4.002, 6.999], [9.396, 1.48, 9.858], [3.576, 7.357, 11.378], [3.071, 0.876, 6.29], [10.462, 2.067, 8.757], [3.971, 8.06, 17.71], [5.391, 8.011, 15.551], [7.47, 6.682, 9.907], [8.819, 1.937, 15.673], [9.729, 4.82, 11.833], [6.244, 2.403, 14.394], [6.541, 9.13, 16.09], [5.48, 9.541, 11.969], [1.106, 8.886, 6.301], [7.008, 6.017, 12.535], [4.436, 5.568, 5.903], [0.708, 10.421, 5.841], [0.934, 2.965, 9.817], [4.964, 9.688, 5.902], [10.241, 6.297, 6.697], [1.336, 2.779, 5.798], [1.902, 9.845, 14.435], [4.158, 3.248, 10.976], [8.858, 3.419, 11.878], [3.811, 8.085, 16.04], [9.348, 1.841, 11.499], [4.075, 8.742, 12.089], [9.56, 5.336, 10.312], [2.011, 4.146, 6.431], [5.007, 6.698, 10.904], [1.316, 8.785, 7.928], [4.153, 4.334, 8.383], [0.409, 1.84, 12.06], [5.995, 3.208, 6.374], [0.04, 7.7, 5.919], [4.352, 5.691, 7.524], [5.682, 10.454, 13.28], [1.596, 4.413, 15.277], [7.597, 3.036, 6.268], [9.241, 5.176, 6.029], [2.996, 10.204, 9.49], [1.324, 3.016, 11.388], [6.573, 6.935, 11.245], [9.753, 3.099, 7.74], [1.058, 8.425, 14.334], [5.626, 4.54, 5.509], [3.855, 8.33, 7.823], [4.02, 8.399, 6.193], [4.667, 7.1, 5.457], [5.421, 1.825, 5.77], [1.115, 1.322, 7.949], [5.457, 10.382, 10.584], [2.792, 3.655, 7.784], [5.012, 0.698, 8.119], [2.661, 8.774, 8.845], [3.067, 4.83, 5.389], [5.497, 3.349, 11.783], [8.626, 5.834, 9.084], [0.535, 5.464, 18.004], [5.177, 3.034, 16.854], [2.199, 1.972, 23.61], [4.052, 0.412, 18.04], [0.558, 3.959, 19.412], [3.96, 5.39, 17.872], [7.449, 8.369, 23.183], [2.198, 5.783, 22.088], [0.449, 8.37, 23.186], [0.449, 3.119, 23.185], [7.449, 6.896, 21.795], [9.221, 0.236, 19.964], [0.448, 9.621, 21.601], [10.354, 10.447, 17.715], [0.45, 1.648, 21.795], [5.7, 7.224, 23.609], [0.449, 4.371, 21.602], [5.672, 1.488, 18.14], [9.197, 9.663, 23.556], [7.442, 0.394, 18.083], [2.222, 8.21, 19.551], [5.618, 2.973, 19.577], [9.198, 1.972, 23.609], [9.266, 2.947, 19.783], [3.95, 8.369, 23.186], [7.448, 1.647, 21.795], [3.56, 4.085, 15.911], [5.698, 5.783, 22.087], [7.409, 5.723, 17.996], [2.26, 5.557, 19.92], [5.714, 5.524, 19.934], [0.238, 2.76, 17.669], [2.198, 7.223, 23.611], [0.57, 7.993, 17.692], [5.698, 0.534, 22.084], [9.199, 7.222, 23.61], [5.703, 0.254, 19.975], [5.878, 0.118, 16.005], [3.947, 4.369, 21.604], [0.461, 9.463, 19.399], [7.448, 9.62, 21.599], [3.834, 9.603, 19.479], [3.947, 9.619, 21.602], [2.348, 3.048, 19.336], [2.196, 9.664, 23.559], [2.198, 0.534, 22.086], [0.449, 6.897, 21.796], [9.199, 0.534, 22.084], [5.698, 1.973, 23.61], [5.698, 4.415, 23.561], [7.602, 2.921, 17.917], [9.186, 5.48, 19.858], [7.448, 3.119, 23.186], [3.949, 1.647, 21.796], [9.699, 5.905, 13.083], [3.948, 6.896, 21.799], [7.446, 4.37, 21.602], [2.196, 4.414, 23.562], [7.517, 4.194, 19.506], [9.199, 5.783, 22.086], [7.394, 9.454, 19.492], [5.66, 8.211, 19.708], [4.502, 4.75, 14.426], [9.342, 6.636, 18.05], [3.939, 4.112, 19.565], [9.198, 4.412, 23.558], [2.091, 0.157, 19.958], [9.179, 1.566, 18.252], [5.699, 9.665, 23.558], [2.178, 6.735, 18.207], [5.678, 6.794, 18.348], [3.949, 3.118, 23.186], [7.211, 3.236, 15.954], [7.569, 0.737, 14.145], [3.159, 9.482, 15.547], [2.981, 2.209, 15.496], [1.456, 6.18, 13.971], [9.233, 6.993, 16.016], [0.794, 4.424, 12.046], [2.816, 6.819, 15.864], [7.476, 4.861, 14.9], [7.907, 9.198, 15.17], [10.098, 9.085, 16.007], [6.905, 8.408, 17.53], [2.803, 0.241, 13.479], [8.471, 0.829, 12.316], [0.727, 2.403, 15.639], [2.754, 6.517, 12.449], [8.206, 6.503, 14.288], [6.078, 4.271, 13.367], [9.065, 8.222, 19.28], [4.324, 0.902, 14.634]]}, "structure_after_r2SCAN": {"cell_angstrom": [10.5, 10.5, 29.0], "elements": "O O O O O Si O Si O O O O Si O Si O Si O Si O O O O Si O Si Si Si O Si O O O Si O Si Si O Si Si O O Si O O Si O Si O O O O O O O Si Si O O O O Si O O O O O O Si O O Si O O O O Hf O Hf Hf Hf Hf O O O O O O O Hf O O O O O O Hf O Hf Hf O O O O O O Hf O O O O Hf O Hf O O O Hf O Hf O O O O Hf O O O O O Hf Hf Hf O O Hf Hf O O Hf O Hf Hf Hf Sc Lu O O Lu O O O O O Lu O O O Lu O Sc Sc O Sc", "tags": "11101000101010011001111111101001000111111101001000110011101000000100001011211122222121222121112122121111212211212121222222112212221211111211211211111111111111111111", "positions_angstrom": [[3.9, 1.969, 9.959], [2.593, 7.661, 10.02], [6.691, 8.418, 11.762], [7.817, 4.798, 8.155], [2.837, 3.051, 11.914], [1.522, 1.25, 6.404], [5.402, 3.393, 7.898], [4.64, 0.647, 6.535], [0.641, 0.057, 14.89], [2.52, 8.545, 5.584], [3.957, 4.496, 9.953], [1.077, 5.396, 6.885], [4.35, 0.517, 9.55], [9.558, 6.74, 8.116], [8.636, 4.002, 6.999], [9.418, 1.431, 9.841], [3.567, 7.266, 11.272], [3.071, 0.876, 6.29], [10.462, 2.067, 8.757], [3.895, 7.838, 17.456], [5.273, 7.82, 15.267], [7.505, 6.716, 9.873], [8.739, 1.721, 15.577], [9.678, 4.745, 11.785], [6.268, 2.292, 14.236], [6.434, 8.896, 15.855], [5.434, 9.46, 11.881], [1.106, 8.886, 6.301], [6.904, 5.934, 12.412], [4.436, 5.568, 5.903], [0.708, 10.421, 5.841], [0.921, 2.96, 9.826], [4.964, 9.688, 5.902], [10.241, 6.297, 6.697], [1.336, 2.779, 5.798], [1.81, 9.663, 14.183], [4.126, 3.204, 10.929], [8.84, 3.331, 11.854], [3.71, 7.891, 15.798], [9.363, 1.767, 11.473], [4.059, 8.627, 12.027], [9.546, 5.252, 10.271], [2.011, 4.146, 6.431], [4.999, 6.696, 10.705], [1.316, 8.785, 7.928], [4.153, 4.334, 8.383], [0.415, 1.808, 12.07], [5.995, 3.208, 6.374], [0.04, 7.7, 5.919], [4.352, 5.691, 7.524], [5.62, 10.375, 13.182], [1.529, 4.221, 15.082], [7.597, 3.036, 6.268], [9.241, 5.176, 6.029], [2.964, 10.192, 9.501], [1.324, 2.987, 11.388], [6.534, 6.905, 11.151], [9.753, 3.099, 7.74], [0.983, 8.241, 14.072], [5.626, 4.54, 5.509], [3.855, 8.33, 7.823], [4.02, 8.399, 6.193], [4.667, 7.1, 5.457], [5.421, 1.825, 5.77], [1.115, 1.322, 7.949], [5.42, 10.346, 10.533], [2.792, 3.655, 7.784], [5.012, 0.698, 8.119], [2.661, 8.774, 8.845], [3.067, 4.83, 5.389], [5.52, 3.217, 11.64], [8.626, 5.834, 9.084], [0.421, 5.232, 17.76], [5.07, 2.79, 16.626], [2.088, 1.691, 23.34], [3.936, 0.168, 17.774], [0.455, 3.706, 19.148], [3.851, 5.147, 17.596], [7.338, 8.089, 22.913], [2.086, 5.503, 21.818], [0.338, 8.09, 22.916], [0.338, 2.839, 22.915], [7.338, 6.616, 21.525], [9.129, -0.019, 19.698], [0.337, 9.341, 21.331], [10.265, 10.206, 17.451], [0.338, 1.368, 21.526], [5.589, 6.944, 23.339], [0.338, 4.09, 21.333], [5.582, 1.214, 17.884], [9.086, 9.383, 23.287], [7.362, 0.116, 17.829], [2.134, 7.949, 19.292], [5.494, 2.702, 19.34], [9.087, 1.691, 23.339], [9.165, 2.698, 19.513], [3.838, 8.089, 22.916], [7.337, 1.366, 21.525], [3.482, 3.873, 15.711], [5.587, 5.502, 21.817], [7.302, 5.444, 17.732], [2.162, 5.294, 19.652], [5.596, 5.258, 19.67], [0.157, 2.536, 17.423], [2.087, 6.942, 23.342], [0.474, 7.758, 17.456], [5.587, 0.253, 21.815], [9.088, 6.942, 23.341], [5.598, -0.015, 19.701], [5.793, -0.105, 15.831], [3.836, 4.089, 21.334], [0.367, 9.222, 19.134], [7.337, 9.34, 21.33], [3.731, 9.353, 19.203], [3.836, 9.339, 21.332], [2.242, 2.787, 19.087], [2.085, 9.384, 23.29], [2.087, 0.254, 21.816], [0.338, 6.617, 21.526], [9.088, 0.254, 21.814], [5.588, 1.693, 23.34], [5.587, 4.134, 23.292], [7.453, 2.633, 17.72], [9.068, 5.224, 19.612], [7.338, 2.838, 22.916], [3.838, 1.367, 21.526], [9.603, 5.854, 12.986], [3.837, 6.615, 21.529], [7.335, 4.09, 21.332], [2.085, 4.134, 23.292], [7.404, 3.928, 19.258], [9.088, 5.503, 21.817], [7.298, 9.191, 19.23], [5.576, 7.935, 19.459], [4.459, 4.571, 14.272], [9.234, 6.392, 17.818], [3.834, 3.844, 19.299], [9.087, 4.132, 23.289], [1.988, -0.103, 19.689], [9.084, 1.328, 17.961], [5.588, 9.384, 23.289], [2.066, 6.49, 17.944], [5.573, 6.532, 18.095], [3.838, 2.838, 22.917], [7.135, 3.126, 15.797], [7.517, 0.58, 14.042], [3.057, 9.292, 15.314], [2.871, 2.0, 15.3], [1.399, 5.991, 13.761], [9.15, 6.807, 15.822], [0.753, 4.385, 12.044], [2.699, 6.641, 15.634], [7.411, 4.763, 14.75], [7.795, 8.943, 14.927], [10.031, 8.858, 15.769], [6.795, 8.137, 17.268], [2.724, 0.084, 13.267], [8.519, 0.712, 12.27], [0.656, 2.206, 15.386], [2.806, 6.359, 12.327], [8.068, 6.448, 14.138], [6.059, 4.142, 13.23], [8.96, 7.966, 19.037], [4.199, 0.685, 14.502]]}, "run_times": ["melt and quench of 2 cells with the learned potential PET-MAD, 64 runs (164 atoms): 2,068 to 5,318 s each on 4 vCPUs (AMD EPYC, Intel Xeon).", "r²SCAN relaxation, 128 runs (164 atoms): 130 to 958 s each on 16 vCPUs (AMD EPYC, Intel Xeon).", "HSE06 single point, 4 runs (164 atoms): 495 to 709 s each on 16 vCPUs (AMD EPYC)."]}